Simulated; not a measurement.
{"formula": "LiFePtO4", "space_group": "Imma", "property": "band gap and magnetic moments under pressure", "method": {"name": "r²SCAN+U (U = 2.5 eV on Fe), from cells of slightly less and more volume with the shape and atoms relaxed, at 0 K", "program": "dft", "known_error": "In our tests of r²SCAN on nine mostly stiff crystals without moments, the gap's dE/d ln V was on average 1.0 eV from the measured one and its dE/dP 7 meV per GPa, though a soft crystal's error per GPa can be many times that, and those tests say nothing of a magnet's slopes."}, "notes": ["The slopes leave out spin–orbit coupling, which can change them.", "The remaining notes are on the crystal's structure and ground state.", "In our tests on oxides, the gap in r²SCAN with a U missed measured ones by 0.5 eV on average, and was about as often too wide as too narrow.", "r²SCAN+U can choose the wrong magnetic order, or give one to a crystal that really has none."], "caution": "Some of these results are doubtful; see the notes after them.", "values": {"gap_slope_with_pressure_meV_per_GPa": -1.8, "gap_slope_with_log_volume_eV": 0.21, "least_direct_gap_slope_with_log_volume_eV": 0.16, "log_moment_slope_with_log_volume": 0.01, "hydrostatic_bulk_modulus_GPa": 120}, "structure": {"cell": {"a": 5.934, "b": 6.121, "c": 8.507}, "sites": [["Li", "4e", 0, 0.25, 0.6399], ["Fe", "4c", 0.25, 0.25, 0.25], ["Pt", "4a", 0, 0, 0], ["O", "8h", 0, 0.0257, 0.2381], ["O", "8i", 0.2242, 0.25, 0.0083]], "relaxed_in": "r²SCAN+U (U = 2.5 eV on Fe)", "starting_structure": "a calculated one, made by putting other elements into a structure from the Materials Project or the Crystallography Open Database and relaxing it with the learned potential PET-OMat"}, "ground_state": {"method": "r²SCAN+U", "program": "dft", "energy_above_hull_meV_per_atom": 0, "band_gap_eV": 1.61, "band_gap_with_spin_orbit_eV": 1.64, "magnetic_order": "antiferromagnetic"}, "notes_on_the_results": {"notes": ["With 2% less and more volume (steps of 0.02 in ln V), and the shape and atoms relaxed, in the same magnetic order, the pressure changes by +2.50 and −2.30 GPa, which is a bulk modulus of 120 GPa. Each 1% of volume changes a by 0.37%, b by 0.24% and c by 0.39%.", "The r²SCAN+U gap changes by −4 meV when squeezed and by +5 meV when stretched, so dE/d ln V is 0.21 eV and dE/dP is −1.8 meV per GPa.", "The least direct gap changes by −3 meV when squeezed and by +3 meV when stretched, so its dE/d ln V is 0.16 eV and its dE/dP is −1.4 meV per GPa.", "The integral of the spin density's size, which is 0.72 μB per atom, changes by −0.02% when squeezed and by +0.01% when stretched, so d ln m/d ln V is 0.01.", "A slope of under 1 eV in the volume is within the method's error, so even its sign is unsure."]}, "run_times": {"this_property": ["r²SCAN+U relaxation in a fixed cell, 6 runs (28 atoms, 144 k-points, spin-polarised): from 32 s (2 steps) to 96 s (4 steps) on 16 vCPUs, summing to 6.1 min.", "r²SCAN+U single point with band energies, 3 runs (28 atoms, 144 k-points, bands at 50 k-points, spin-polarised): 37 to 72 s each on 16 vCPUs (Intel Xeon), summing to 3.0 min.", "Together these used 2.4 vCPU-hours."]}}